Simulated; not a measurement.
{"formula": "CaMnAgP", "space_group": "P4/nmm", "property": "magnetocrystalline anisotropy and orbital moments", "method": {"name": "r²SCAN with spin–orbit coupling, in the projected form, by second variation, summed by tetrahedra", "program": "dft", "known_error": "On 20 ferromagnetic metals in our tests, given their measured structures and orders, it had the measured easy direction for 16 and the anisotropy constant within a factor of two for 10, but another order can reverse its sign. r²SCAN has no unique form for spins that can tilt. On 60 random magnets with small cells, in the DFT code but with smearing, older PAW data and coarser k-meshes, the spin–orbit part in its multicollinear form, which we trust less, differed from the projected form's by a median of 21%, and had the other sign for 6. In the projected form, second variation came within 10% of self-consistent runs for 56 of the 58 of those that had both."}, "notes": ["In the calculated order, spins are opposed in all of the Mn–Mn pairs at 2.74 Å and in none at 3.88 Å. The real crystal's pattern can be another.", "The anisotropy is for 0 K, and includes the dipolar energy. We haven't tested the orbital moments against measurements.", "The remaining notes are on the crystal's structure and ground state.", "r²SCAN can give a metal moments that are too large, or that the real one lacks, and can choose the wrong order."], "values": {"anisotropy_constant_MJ_per_m3": 0.1, "anisotropy_energy_meV_per_magnetic_atom": 0.052, "easy_axis": "c", "direction_is_clear_of_the_k_point_error": true, "orbital_moments_μB": {"spins along c": {"Mn": 0.012}, "spins along a": {"Mn": 0.018}}}, "structure": {"origin_choice": 2, "cell": {"a": 3.875, "c": 10.659}, "sites": [["Ca", "2c", 0.25, 0.25, 0.2583], ["Mn", "2a", 0.75, 0.25, 0], ["Ag", "2b", 0.75, 0.25, 0.5], ["P", "2c", 0.25, 0.25, 0.8635]], "relaxed_in": "r²SCAN", "starting_structure": "a calculated one from the Alexandria database"}, "ground_state": {"method": "r²SCAN", "program": "dft", "energy_above_hull_meV_per_atom": 82, "magnetic_order": "antiferromagnetic"}, "notes_on_the_results": {"notes": ["Spin–orbit coupling is added to the collinear state by second variation. In r²SCAN the spin moments within atomic spheres are Mn ±3.46 μB.", "The easy axis is c. Spins at right angles to it, along a, cost 0.052 meV per magnetic atom more, so K = 0.104 MJ/m³, to within about 0.006 from the k-points and how they are summed.", "In meV per magnetic atom, the energy along a less that along c is made of −0.008 from spin–orbit coupling in second variation with smearing, −0.006 from removing the smearing and +0.067 from the dipolar fields between the atoms (without a sample's shape). Half the change in each element's spin–orbit energy is Ca +0.002, Mn −0.009, Ag −0.003, P +0.002. That splits what two elements cause together equally between them, and would add up to the first part if second order were exact. The shares leave out what removing the smearing adds, so they are at best a rough guide to which element causes the anisotropy.", "Orbital moments are means over a site's atoms, projected on orthogonalised (Löwdin) atomic orbitals, in second variation, and positive where parallel to the atom's spin.", "The dipolar part is summed over the spin density of the run without spin–orbit coupling. It leaves out each atom's field on itself, taking an atom to be all the points that lie nearest to it. With touching spheres as the atoms, it would be +0.068 meV per magnetic atom, in place of +0.067.", "In its projected form, r²SCAN sees the spin density only along the direction that is being tested, so a tilt of the spins away from that direction has no exchange field.", "The finest k-mesh has 1,296 points. The directions' energies are summed on it by tetrahedra, which have no smearing but converge more slowly with the k-mesh. The density, the spin and orbital moments and the elements' shares have a Gaussian smearing of 0.1 eV. The PAW data and the cutoff, of 528 eV, are the defaults of the DFT code."]}, "run_times": {"this_property": ["r²SCAN single point (16 atoms, 162 k-points, spin-polarised): 55 s on 8 vCPUs (Intel Xeon).", "NumPy and SciPy, dipolar sum over the spin density: 14 s on 8 vCPUs (Intel Xeon).", "r²SCAN single point with force-theorem magnetic anisotropy, continued from the converged state, 2 runs (16 atoms, 162 k-points, spin-polarised): 2.4 min and 7.7 min (1,296-point k-mesh for the non-self-consistent bands) on 8 vCPUs (Intel Xeon).", "Together these used 90 vCPU-minutes."]}}